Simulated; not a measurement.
{"series": "Core levels of the products of the adsorption of SiHx on bare NiSi(010), in the setting Pnma, whose b is the shortest axis", "what_changes": "the number of H", "about": "These values are gathered from the members' own records, and the series may have further members that aren't given here. A pair of members is compared in the methods that have both. The methods disagree on it if two put it in opposite orders, each by more than any stated margin, and it's otherwise too close to tell if one is within that margin. Signs are counted likewise. A percentage is null where the mean size is within the margin. Agreement between methods doesn't show that they're right.", "quantities": [{"quantity": "Si 2p3/2 binding energy from the Fermi level, in eV", "methods_and_checks": ["Plane-wave PAW DFT in VASP 6.6.1, as the difference of total energies with and without a core hole, corrected on a surface for the hole's periodic images. Each functional takes the same structure, which r²SCAN+rVV10 in our DFT code relaxed, mostly from a learned potential's proposal. Each element's binding energies are tied to one measured line, so the functionals' agreement on their size shows little, and it's their changes between members that test them. The runs have a frozen core, and on our test molecules r²SCAN's 2p shifts of Al, Si, P and S were on average 6 to 7% larger than all-electron PySCF's, by up to 0.6 eV, and some metals' were off by as large a share or more. A small shift whose initial- and final-state parts nearly cancel can be off by a larger one. A member with unlike atoms of an element gives the sort that its note names. Unless the quantity names an element, that atom can be of another element from one member to the next, as the one that binds comes first. Outside metals each face has its own zero, its vacuum level, so a change of binding energy between faces includes that of their potentials, and spectra wouldn't show it as it stands. Members can differ in their site and coverage, and their own records have the known errors."], "members": [{"member": "SiH2", "note": "2p3/2 of Si in SiH, bonded to H, and to 4 Ni and Si of the surface; its sort is unchecked against measurements", "r²SCAN": 99.74, "RPBE": 99.81, "PBEsol": 99.88}, {"member": "SiH3", "note": "2p3/2 of Si in SiH2, bonded to 2 H, and to 2 Si and Ni of the surface; its sort is unchecked against measurements", "r²SCAN": 99.45, "RPBE": 99.5, "PBEsol": 99.56}, {"member": "SiH4", "note": "2p3/2 of Si in SiH3, bonded to 3 H, and to 2 Ni and Si of the surface; its sort is unchecked against measurements", "r²SCAN": 100.14, "RPBE": 100.15, "PBEsol": 100.18}], "agreement": {"margin": 0.1, "all methods": {"on_each_member's_sign": {"agree": 3, "disagree": 0}, "on_each_pair's_order": {"agree": 3, "disagree": 0}}, "RPBE against r²SCAN": {"on_each_member's_sign": {"agree": 3, "disagree": 0}, "on_each_pair's_order": {"agree": 3, "disagree": 0}, "mean_difference": 0.0433, "mean_absolute_difference_as_percent_of_the_mean_size": 0.0, "mean_absolute_difference_in_changes_between_members_as_percent_of_their_mean_size": 8.7}, "PBEsol against r²SCAN": {"on_each_member's_sign": {"agree": 3, "disagree": 0}, "on_each_pair's_order": {"agree": 3, "disagree": 0}, "mean_difference": 0.0967, "mean_absolute_difference_as_percent_of_the_mean_size": 0.1, "mean_absolute_difference_in_changes_between_members_as_percent_of_their_mean_size": 14.5}}}, {"quantity": "shift of the named atom's line from the free molecule's, in eV", "methods_and_checks": ["Plane-wave PAW DFT in VASP 6.6.1, as the difference of total energies with and without a core hole, corrected on a surface for the hole's periodic images. Each functional takes the same structure, which r²SCAN+rVV10 in our DFT code relaxed, mostly from a learned potential's proposal. Each element's binding energies are tied to one measured line, so the functionals' agreement on their size shows little, and it's their changes between members that test them. The runs have a frozen core, and on our test molecules r²SCAN's 2p shifts of Al, Si, P and S were on average 6 to 7% larger than all-electron PySCF's, by up to 0.6 eV, and some metals' were off by as large a share or more. A small shift whose initial- and final-state parts nearly cancel can be off by a larger one. A member with unlike atoms of an element gives the sort that its note names. Unless the quantity names an element, that atom can be of another element from one member to the next, as the one that binds comes first. Outside metals each face has its own zero, its vacuum level, so a change of binding energy between faces includes that of their potentials, and spectra wouldn't show it as it stands. Members can differ in their site and coverage, and their own records have the known errors."], "members": [{"member": "SiH2", "note": "2p3/2 of Si in SiH, bonded to H, and to 4 Ni and Si of the surface; counted from free SiH2's Si bonded to 2 H; its sort is unchecked against measurements", "r²SCAN": -3.82, "RPBE": -3.95, "PBEsol": -3.81}, {"member": "SiH4", "note": "2p3/2 of Si in SiH3, bonded to 3 H, and to 2 Ni and Si of the surface; counted from free SiH4's Si bonded to 4 H; its sort is unchecked against measurements", "r²SCAN": -2.24, "RPBE": -2.42, "PBEsol": -2.19}], "agreement": {"margin": 0.1, "all methods": {"on_each_member's_sign": {"agree": 2, "disagree": 0}, "on_each_pair's_order": {"agree": 1, "disagree": 0}}, "RPBE against r²SCAN": {"on_each_member's_sign": {"agree": 2, "disagree": 0}, "on_each_pair's_order": {"agree": 1, "disagree": 0}, "mean_difference": -0.155, "mean_absolute_difference_as_percent_of_the_mean_size": 5.1, "mean_absolute_difference_in_changes_between_members_as_percent_of_their_mean_size": 3.2}, "PBEsol against r²SCAN": {"on_each_member's_sign": {"agree": 2, "disagree": 0}, "on_each_pair's_order": {"agree": 1, "disagree": 0}, "mean_difference": 0.03, "mean_absolute_difference_as_percent_of_the_mean_size": 1.0, "mean_absolute_difference_in_changes_between_members_as_percent_of_their_mean_size": 2.5}}}, {"quantity": "shift from the substrate's own line, of a surface atom that the species has changed, in eV", "methods_and_checks": ["Plane-wave PAW DFT in VASP 6.6.1, as the difference of total energies with and without a core hole, corrected on a surface for the hole's periodic images. Each functional takes the same structure, which r²SCAN+rVV10 in our DFT code relaxed, mostly from a learned potential's proposal. Each element's binding energies are tied to one measured line, so the functionals' agreement on their size shows little, and it's their changes between members that test them. The runs have a frozen core, and on our test molecules r²SCAN's 2p shifts of Al, Si, P and S were on average 6 to 7% larger than all-electron PySCF's, by up to 0.6 eV, and some metals' were off by as large a share or more. A small shift whose initial- and final-state parts nearly cancel can be off by a larger one. A member with unlike atoms of an element gives the sort that its note names. Unless the quantity names an element, that atom can be of another element from one member to the next, as the one that binds comes first. Outside metals each face has its own zero, its vacuum level, so a change of binding energy between faces includes that of their potentials, and spectra wouldn't show it as it stands. Members can differ in their site and coverage, and their own records have the known errors."], "members": [{"member": "SiH2", "note": "2p3/2 of surface Ni bonded to H and 4 Si, and to Si of the species; the mean of 1 at -0.73 and 1 at -0.23 in r²SCAN; its sort is unchecked against measurements", "r²SCAN": -0.48, "RPBE": -0.45, "PBEsol": -0.45}, {"member": "SiH3", "note": "2p3/2 of surface Ni bonded to H and 4 Si, and to Si of the species; its sort is unchecked against measurements", "r²SCAN": -0.71, "RPBE": -0.68, "PBEsol": -0.66}, {"member": "SiH4", "note": "2p3/2 of surface Ni bonded to H and 5 Si, and to Si of the species; its sort is unchecked against measurements", "r²SCAN": -0.56, "RPBE": -0.53, "PBEsol": -0.5}], "agreement": {"margin": 0.1, "all methods": {"on_each_member's_sign": {"agree": 3, "disagree": 0}, "on_each_pair's_order": {"agree": 2, "disagree": 0, "too_close_to_tell": 1}}, "RPBE against r²SCAN": {"on_each_member's_sign": {"agree": 3, "disagree": 0}, "on_each_pair's_order": {"agree": 2, "disagree": 0, "too_close_to_tell": 1}, "mean_difference": 0.03, "mean_absolute_difference_as_percent_of_the_mean_size": 5.1, "mean_absolute_difference_in_changes_between_members_as_percent_of_their_mean_size": 0.0}, "PBEsol against r²SCAN": {"on_each_member's_sign": {"agree": 3, "disagree": 0}, "on_each_pair's_order": {"agree": 2, "disagree": 0, "too_close_to_tell": 1}, "mean_difference": 0.0467, "mean_absolute_difference_as_percent_of_the_mean_size": 8.0, "mean_absolute_difference_in_changes_between_members_as_percent_of_their_mean_size": 13.0}}}]}